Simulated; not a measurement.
{"formula": "Y3MnGa12", "space_group": "P4/mmm", "property": "relaxed structure and formation energy", "method": {"name": "r²SCAN", "program": "dft", "known_error": "On magnetic metals in our tests, it missed measured formation enthalpies by 0.08 eV per atom and volumes by 2% on average. Its competing phases and elements may have used any of our builds. Put on one zero, their energies agreed within 0.13 meV per atom in nine of ten, but about one magnetic run in fifty ended in another state."}, "notes": ["A learned potential took the relaxation's first steps, and DFT finished it. No distortion of lower symmetry was looked for, except any that an order of spins or orbitals brings, so the crystal may be unstable against one.", "The hull is built from a list of measured and predicted phases of these elements, in the same method. Most of those were relaxed by a learned potential and then loosely by DFT, which in a few left the potential's cell as it was.", "In our tests the cohesive energies of 22 transition metals missed by 0.4 eV per atom on average, and a compound carries its elements' errors in proportion.", "The states at the Fermi level are averaged over about 0.1 eV.", "A label such as Y1 counts that element's sites, in the structure's order.", "The formation energy is relative to hcp Y (ferromagnetic in r²SCAN, unlike the real metal; the moments lower that metal by about 40 meV per Y atom), antiferromagnetic δ-Mn (lower in r²SCAN than its usual form) and α-Ga.", "Our list of phases has no other structure of this formula, so none was compared.", "r²SCAN can give a metal moments that are too large, or that the real one lacks, and can choose the wrong order."], "structure": {"cell": {"a": 4.191, "c": 16.671}, "sites": [["Y", "1a", 0, 0, 0], ["Y", "2g", 0, 0, 0.2606], ["Mn", "1b", 0, 0, 0.5], ["Ga", "1c", 0.5, 0.5, 0], ["Ga", "1d", 0.5, 0.5, 0.5], ["Ga", "2h", 0.5, 0.5, 0.2489], ["Ga", "4i", 0, 0.5, 0.1297], ["Ga", "4i", 0, 0.5, 0.3914]], "relaxed_in": "r²SCAN", "before_relaxation": {"source": "a calculated one from the Alexandria database", "space_group": "P4/mmm", "cell": {"a": 4.233, "c": 16.7}, "sites": [["Y", "1a", 0, 0, 0], ["Y", "2g", 0, 0, 0.2618], ["Mn", "1b", 0, 0, 0.5], ["Ga", "1c", 0.5, 0.5, 0], ["Ga", "1d", 0.5, 0.5, 0.5], ["Ga", "2h", 0.5, 0.5, 0.2527], ["Ga", "4i", 0, 0.5, 0.1302], ["Ga", "4i", 0, 0.5, 0.3918]]}}, "values": {"formation_energy_eV_per_atom": -0.411, "energy_above_hull_meV_per_atom": 73, "cohesive_energy_eV_per_atom": 3.51, "band_gap_eV": 0.0, "states_at_fermi_level_per_eV_per_atom": 0.37, "unenhanced_sommerfeld_coefficient_mJ_per_K2_per_mol_of_atoms": 0.86, "density_g_per_cm3": 6.57, "volume_Å3_per_atom": 18.3, "magnetic_order": "ferromagnetic", "kind_of_order_is_decided_in_this_method": true, "net_moment_μB_per_formula_unit": 3.74, "dimensions_of_bonding": 3, "is_polar": false, "nearest_neighbours_Å": {"Ga–Ga": 2.77, "Mn–Ga": 2.77, "Y–Ga": 2.96}, "neighbours": {"Y1 and Y2": "12 Ga at 2.96 to 3.03 Å [cuboctahedron]", "Mn": "12 Ga (8 at 2.77 and 4 at 2.96 Å) [cuboctahedron]", "Ga1 and Ga3": "4 Y at 2.96 to 2.97 Å and 8 Ga at 2.89 to 3.17 Å [cuboctahedron]", "Ga2": "8 Ga at 2.77 Å and 4 Mn at 2.96 Å [cuboctahedron]", "Ga4": "8 Ga (2 at 2.89, 4 at 2.96 and 2 at 3.01 Å) and 4 Y (2 at 3.01 and 2 at 3.03 Å) [cuboctahedron]", "Ga5": "2 Mn at 2.77 Å, 8 Ga (2 at 2.77, 4 at 2.96 and 2 at 3.17 Å) and 2 Y at 3.02 Å"}, "shortest_distances_of_other_pairs_Å": {"Y–Mn": 3.99}, "lowest_mixture_of_other_formulas": [{"formula": "Y3Ga8", "space_group": "C2/m", "share_of_atoms": 0.688, "formation_energy_eV_per_atom": -0.64, "structure_is_by_analogy": true}, {"formula": "MnGa4", "space_group": "Im-3m", "share_of_atoms": 0.312, "formation_energy_eV_per_atom": -0.14, "structure_is_from": "the Materials Project"}], "energy_above_that_mixture_meV_per_atom": 73}, "run_times": {"relaxation_and_ground_state": ["The learned potential PET-OMat, first guess at the structure, which DFT may not use (16 atoms): 11 s on 4 vCPUs (AMD EPYC).", "r²SCAN single point (16 atoms, 32 k-points, spin-polarised): 30 s on 4 vCPUs (Intel Xeon).", "r²SCAN single point, 11 runs (spin-polarised): from 10 s (16 atoms, 200 k-points, light settings) to 2.1 min (64 atoms, 64 k-points, light settings) on 16 vCPUs (Intel Xeon), summing to 7.1 min.", "r²SCAN relaxation (16 atoms, 243 k-points, spin-polarised, 5 steps): 19 s on 16 vCPUs (Intel Xeon).", "r²SCAN single point with band energies (16 atoms, 288 k-points, bands at 102 k-points, spin-polarised): 47 s on 16 vCPUs (Intel Xeon).", "Together these used 2.2 vCPU-hours."]}}